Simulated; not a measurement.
{"formula": "RbCaRu2O8", "space_group": "P-3m1", "property": "Mössbauer parameters", "of": {"nucleus": "99Ru"}, "method": {"name": "r²SCAN", "program": "dft", "known_error": "In our tests its isomer shifts missed 11 measured ones by 0.06 mm/s on average, of a range of 1.9."}, "notes": ["The parameters are for atoms at rest. Velocities are for the γ ray of 89.4 keV. The coupling is eQVzz, for the excited level's tabulated quadrupole moment Q of +231 mb (Stone, IAEA, INDC(NDS)-0833, 2021).", "The hyperfine field rests on the calculated magnetic order, leaves out its orbital and dipolar parts, which can be as large, and isn't given as a value. In our tests on two oxides, with parallel spins, it was 0.9 and 2.9 times the measured one.", "The isomer shift is against Ru metal, from the density at the nucleus by a straight line that is fitted to the measured shifts of 11 sites. Four of those are complex ions, which we calculated in salts of our own choice. We haven't compared this nucleus's calculated couplings with measured ones.", "The gradients are those of the magnetic state, whose order, uneven filling of the orbitals or slight distortion can give a site a gradient or an asymmetry that the structure's symmetry forbids.", "The gradient at Ru depends on how its open d shell is filled, which spin–orbit coupling, left out here, can change. In our tests on four salts of Fe with nearly degenerate d orbitals, the splittings were mostly 1.6 to 3 times too large.", "The remaining notes are on the crystal's structure and ground state.", "Without a U, r²SCAN can turn an insulating oxide or halide with moments into a metal.", "r²SCAN can give a metal moments that are too large, or that the real one lacks, and can choose the wrong order."], "caution": "The crystal's structure or ground state is in some doubt; see the notes after the results.", "values": {"sites": {"Ru": {"isomer_shift_mm_per_s": 0.61, "quadrupole_coupling_mm_per_s": 0.19, "Vzz_1e21_V_per_m2": 2.5, "asymmetry": 0, "Vzz_axis": "along c (towards a neighbouring O)", "contact_hyperfine_field_T": null}}}, "structure": {"cell": {"a": 5.903, "c": 7.844}, "sites": [["Rb", "1a", 0, 0, 0], ["Ca", "1b", 0, 0, 0.5], ["Ru", "2d", "1/3", "2/3", 0.2354], ["O", "2d", "1/3", "2/3", 0.0157], ["O", "6i", 0.1721, 0.8279, 0.3097]], "relaxed_in": "r²SCAN", "starting_structure": "a calculated one from the Alexandria database"}, "ground_state": {"method": "r²SCAN", "program": "dft", "energy_above_hull_meV_per_atom": 66, "magnetic_order": "ferromagnetic", "kind_of_order_is_decided_in_this_method": false}, "notes_on_the_results": {"notes": ["At Ru the calculation gives a contact hyperfine field of −24.6 T, counted as positive along the crystal's net spin moment.", "By Löwdin's projections, Ru's d orbitals hold 5.89 electrons, and dxy + dx²−y² − (dxz + dyz)/2 − dz² is +0.02, with z along the axis of Vzz. These counts move charge from anions to cations, so they compare only between sites with like neighbours, and to about 0.03 electron. A positive imbalance makes Vzz more positive, but uneven p orbitals, which aren't counted, often outweigh it.", "The remaining notes are on the crystal's structure and ground state.", "The magnetic order is undecided, since the lowest states are too close to rank with confidence.", "The ground state's Fermi level lies about 0.1 eV below a gap of about 0.7 eV, with 1 hole between them for every 12 atoms.", "The ground state leaves out spin–orbit coupling, which is strong on Ru, and can change or remove the moments, and with them the order and any gap."]}, "run_times": {"this_property": ["r²SCAN single point with electric field gradients, 2 runs (12 atoms, spin-polarised): 16 s (972 k-points) and 19 s (525 k-points) on 16 vCPUs.", "r²SCAN single point (12 atoms, 525 k-points, spin-polarised): 32 s on 16 vCPUs (Intel Xeon).", "Together these used 18 vCPU-minutes."]}}